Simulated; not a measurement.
{"formula": "Ba3Bi2F", "space_group": "Cmcm", "property": "plasma frequency and Fermi velocity", "method": {"name": "r²SCAN+rVV10", "program": "The DFT code and BoltzTraP2 26.3.1", "known_error": "In our tests on 28 metals, its plasma frequencies missed the measured ones by 13% in the median and were mostly too high, most of all in the magnets Fe and FeSn, at 1.7 and 2.6 times the measured."}, "notes": ["BoltzTraP2 interpolated the bands from 239 irreducible k-points. The sums over the Fermi surface are at 300 K, without spin–orbit coupling. The plasma frequency is Drude's, unscreened. All electrons are taken to have one mean free path λ, which isn't calculated. Correlations that make electrons heavier are left out."], "caution": "Some of these results are doubtful; see the notes after them.", "structure": {"cell": {"a": 4.648, "b": 24.602, "c": 7.472}, "sites": [["Ba", "4c", 0, 0.2127, 0.25], ["Ba", "8f", 0, 0.4128, 0.0153], ["Bi", "4c", 0, 0.0079, 0.25], ["Bi", "4c", 0, 0.8225, 0.25], ["F", "4c", 0, 0.6548, 0.25]], "relaxed_in": "r²SCAN+rVV10", "starting_structure": "a calculated one from the Alexandria database"}, "values": {"plasma_frequency_eV": 2.39, "rms_fermi_velocity_1e5_m_per_s": 5.43, "resistivity_times_mean_free_path_1e-16_ohm_m2": 53.2, "lowest_plasma_frequency_eV": 0.12, "highest_plasma_frequency_eV": 3.28, "resistivity_times_mean_free_path_along_best_axis_1e-16_ohm_m2": 34.1, "resistivity_times_mean_free_path_along_worst_axis_1e-16_ohm_m2": null}, "ground_state": {"method": "r²SCAN+rVV10", "program": "dft", "energy_above_hull_meV_per_atom": 45, "magnetic_order": "none"}, "notes_on_the_results": {"notes": ["The plasma frequency is 3.28 eV along c, 2.53 along a and 0.12 along b, with a root mean square of 2.39. On their own k-mesh, these sums have 0.26 states per eV and atom at the Fermi level.", "The resistivity times λ is 34.1 × 10⁻¹⁶ Ω m² along c, 37.0 along a and 9300 along b, with a harmonic mean of 53.2. A product of over 999 isn't given as a value, since it is only rough, and the k-mesh's noise can make it far too low.", "A plasma frequency under 0.2 eV may be mostly the k-mesh's noise."]}, "run_times": {"this_property": ["r²SCAN+rVV10 single point with band energies, 5 runs (12 atoms, 120 k-points): from 12 s (bands at 43 k-points) to 36 s (bands at 320 k-points) on 16 vCPUs (AMD EPYC), summing to 1.9 min.", "BoltzTraP2, band interpolation and Boltzmann transport, 3 runs (12 atoms, 5 bands): from 4 s (43 irreducible k-points) to 4 s (239 irreducible k-points) on 4 vCPUs (AMD EPYC), summing to 12 s.", "Together these used 32 vCPU-minutes."]}}